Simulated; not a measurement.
{"formula": "Sc3GaS2", "space_group": "Immm", "property": "optical response and colour of a metal", "method": {"name": "r²SCAN", "program": "dft", "known_error": "In our tests on 21 metals, its reflectance near 633 nm missed the measured one by 4 percentage points in the median, but by 19 to 28 in copper, TiN and AuAl₂, and in an earlier test by 38 in VN."}, "notes": ["The spectrum is that of independent particles, without local fields or spin–orbit coupling. The free electrons' damping isn't calculated, but taken as 0.1 eV. The transitions between bands are smeared by 0.1 eV, and their lifetimes, which would smooth peaks and dips, are left out.", "A reflectance is a flat surface's at normal incidence, and the colour is that of its mirror reflection in daylight. They and ε are means over polarisations. The film is free-standing and has that mean ε, and the sunlight is AM1.5G. The sphere is far smaller than the wavelength, and a value for a range is a mean over photon energy.", "The lowest plasmon is taken as the first energy at which ε₁ rises through zero with an ε₂ under 2, or under 5 if that zero is sharp. The strongest peak of energy loss can lie far higher."], "values": {"unscreened_plasma_energy_of_free_electrons_eV": 3.03, "least_unscreened_plasma_energy_over_polarisations_eV": 2.67, "polarisation_of_plasmon_and_onset": "along b", "lowest_plasmon_eV": 4.6, "interband_onset_eV": null, "width_of_clear_window_above_plasmon_eV": 0.0, "reflectance_percent": {"450 nm": 42, "550 nm": 46, "633 nm": 47, "650 nm": 48}, "permittivity_at_633_nm": {"ε1": 1.0, "ε2": 14}, "interband_ε2": {"0.5 eV": 22, "0.75 eV": 29, "1 eV": 27, "1.25 eV": 22, "1.5 eV": 17, "2 eV": 14, "3 eV": 9.2, "5 eV": 4.6}, "colour_CIELAB": {"L*": 73, "a*": 0, "b*": 4, "C*": 4}, "sunlight_absorbed_by_an_opaque_piece_percent": 51, "daylight_through_a_10_nm_film_percent": 33, "width_of_hyperbolic_range_eV": 0.0, "absorption_of_a_small_sphere_in_water_um2_per_um3": {"400 to 700 nm": 21, "700 to 1350 nm": 6.7}, "mean_interband_ε2_from_800_to_2500_nm": 24}, "structure": {"cell": {"a": 3.632, "b": 5.341, "c": 11.6}, "sites": [["Sc", "2a", 0, 0, 0], ["Sc", "4i", 0, 0, 0.3267], ["Ga", "2d", 0.5, 0, 0.5], ["S", "4j", 0.5, 0, 0.1666]], "relaxed_in": "r²SCAN", "starting_structure": "a calculated one from the Alexandria database"}, "ground_state": {"method": "r²SCAN", "program": "dft", "energy_above_hull_meV_per_atom": 38, "magnetic_order": "none"}, "notes_on_the_results": {"notes": ["The free electrons' plasma energy is 3.03 eV (3.0 along a, 3.4 along b and 2.7 along c). The plasmon is given for light polarised along b, where the crystal conducts best. That polarisation's ε₁ first rises through zero at 0.73 eV, but with an ε₂ of 20 that is too damped to count as a plasmon. The lowest zero that is sharp, or has little loss, is the plasmon at 4.60 eV. By axis, the lowest plasmons are: none under 8 eV (a zero at 0.42 eV is too damped) along a, 4.60 eV (a zero at 0.73 eV is too damped) along b and none under 8 eV (a zero at 0.41 eV is too damped) along c.", "Up to 8 eV, the mean ε₂ of the transitions between bands has local peaks of 29 at 0.8 eV and 6.5 at 6.9 eV. For light polarised along b, the ε₂ of the transitions between bands is already over 1 at 0.3 eV, the lowest energy that is looked at, so no onset is given. It is over 1 at the plasmon, so no clear window, in which it would stay under 1, opens there.", "At 633 nm, by axis, ε is −0.36 + 15i along a, 3.0 + 15i along b and 0.46 + 13i along c. Depending on the polarisation, it reflects 49% along a, 46% along b and 46% along c, a contrast of 3 points.", "Between 0.5 and 5 eV, a small sphere of it in water absorbs with its most prominent peak at 4.32 eV, where its cross-section for each volume is 66 μm² per μm³ and ε is −1.7 + 3.2i for the polarisation that absorbs most. The sphere's plasmon needs ε₁ near −3.5 and a small ε₂.", "From 1.72 eV to 2.86 eV, ε₁ is negative for one polarisation and positive for another, and that is the widest of several such stretches. But to count as hyperbolic it has to be larger in size than ε₂ in both, and no such range is 0.05 eV wide. Within that stretch it comes nearest at 2.64 eV, where ε is −1.0 + 9.5i along a, 0.09 + 12i along b and 1.2 + 9.8i along c."]}, "run_times": {"this_property": ["r²SCAN single point with independent-particle optics (6 atoms, 540 k-points, 270-point k-mesh for the optics, 79 bands, k·p interpolation between the k-points): 42 s on 4 vCPUs (AMD EPYC)."]}}